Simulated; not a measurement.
{"formula": "Pd8Au3", "space_group": "C2/m", "property": "electric field gradients and quadrupole couplings", "method": {"name": "r²SCAN", "program": "our DFT code", "known_error": "These runs use our DFT code's usual PAW data, as the ground state did."}, "notes": ["The gradients are for atoms at rest. Vzz is the tensor's principal value of largest size. A coupling is the size of eQVzz/h, for the isotope's tabulated quadrupole moment Q (Stone, IAEA, INDC(NDS)-0833, 2021). A site's number counts its element's sites in the structure's order.", "Spin–orbit coupling is left out, which can move the gradients at and beside Au. In our tests it moved some heavy elements' by next to nothing, and Bi's in Bi₂Se₃ by over half.", "At Pd1, Pd2, Pd3 and Pd4, a coarser mesh of k-points may change the gradient by up to a quarter, or by 0.04 × 10²¹ V/m² where it is small.", "The gradients are those of the magnetic state, whose order, uneven filling of the orbitals or slight distortion can give a site a gradient or an asymmetry that the structure's symmetry forbids. Where it makes a site's atoms differ, the largest is given. An NQR line leaves out the hyperfine field of that order, which would split it."], "caution": "Some of these results are doubtful; see the notes after them.", "structure": {"cell": {"a": 8.882, "b": 3.953, "c": 10.154, "beta": 105.34}, "sites": [["Pd", "4i", 0.1812, 0, 0.2716], ["Pd", "4i", 0.2722, 0, 0.9092], ["Pd", "4i", 0.3629, 0, 0.5463], ["Pd", "4i", 0.4548, 0, 0.1814], ["Au", "2a", 0, 0, 0], ["Au", "4i", 0.0922, 0, 0.6377]], "relaxed_in": "r²SCAN", "starting_structure": "a calculated one from the Alexandria database"}, "values": {"sites": {"Pd1": {"Vzz_1e21_V_per_m2": -1.07, "asymmetry": 0.77, "isotope": "105Pd", "quadrupole_coupling_size_MHz": 17.0, "highest_NQR_line_MHz": 4.68}, "Pd2": {"Vzz_1e21_V_per_m2": -1.5, "asymmetry": 0.15, "isotope": "105Pd", "quadrupole_coupling_size_MHz": 24.0, "highest_NQR_line_MHz": 7.16}, "Pd3": {"Vzz_1e21_V_per_m2": 1.34, "asymmetry": 0.24, "isotope": "105Pd", "quadrupole_coupling_size_MHz": 21.3, "highest_NQR_line_MHz": 6.32}, "Pd4": {"Vzz_1e21_V_per_m2": 2.5, "asymmetry": 0.34, "isotope": "105Pd", "quadrupole_coupling_size_MHz": 40.0, "highest_NQR_line_MHz": 11.7}, "Au1": {"Vzz_1e21_V_per_m2": 1.02, "asymmetry": 0.61, "Vzz_axis": "at 37° to its shortest bond (to Pd)", "isotope": "197Au", "quadrupole_coupling_size_MHz": 13.5, "highest_NQR_line_MHz": 7.15}, "Au2": {"Vzz_1e21_V_per_m2": -0.8, "asymmetry": 0.12, "Vzz_axis": "at 23° to its shortest bond (to Pd)", "isotope": "197Au", "quadrupole_coupling_size_MHz": 10.6, "highest_NQR_line_MHz": 5.31}}}, "ground_state": {"method": "r²SCAN", "program": "our DFT code", "energy_above_hull_meV_per_atom": 2, "magnetic_order": "ferromagnetic", "kind_of_order_is_decided_in_this_method": false}, "notes_on_the_results": {"notes": ["At Au1, a coarser mesh of k-points changes the gradient by 8%.", "At Au2, a coarser mesh of k-points changes the gradient by 9%.", "By Löwdin's projections in our DFT code, Au1's d orbitals hold 9.71 electrons, and dxy + dx²−y² − (dxz + dyz)/2 − dz² is +0.01, with z along the axis of Vzz; Au2's d orbitals hold 9.71 electrons, and dxy + dx²−y² − (dxz + dyz)/2 − dz² is 0.00, with z along the axis of Vzz. These counts move charge from anions to cations, so they compare only between sites with like neighbours, and to about 0.03 electron. A positive imbalance makes Vzz more positive, but uneven p orbitals, which aren't counted, often outweigh it.", "The gradient at Pd1, Pd2, Pd3 and Pd4 is what is left of large parts that cancel. In our repeats of gradients over 0.3 × 10²¹ V/m² that passed our other checks, our DFT code's and VASP's sizes differed by over a quarter at 3 of 36 sites of Pd.", "The gradient at Au1 and Au2 is less sure than the known error says. Those of linear gold(I) were 11 to 38% too small, and those of square-planar gold(III) up to 1.9 mm/s off, most of all where the measured one is near zero.", "The remaining notes are on the crystal's structure and ground state.", "The magnetic order is undecided, since the lowest states are too close to rank with confidence. DFT often gives a metal weak moments that the real one lacks, so this one's may not be real."]}, "run_times": {"this_property": ["Our DFT code, r²SCAN single point with electric field gradients (11 atoms, 1,200 k-points, spin-polarised): 1.7 min on 16 vCPUs (Intel Xeon).", "Our DFT code, r²SCAN single point with electric field gradients on a coarser k-mesh as a check (11 atoms, 540 k-points, spin-polarised): 81 s on 16 vCPUs (Intel Xeon).", "Our DFT code, r²SCAN single point (11 atoms, 540 k-points, spin-polarised): 71 s on 16 vCPUs (AMD EPYC).", "Together these used 67 vCPU-minutes."]}}